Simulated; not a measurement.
{"series": "On surfaces of ZrF₄, a metal atom takes 3 OCH₃ in exchange for the surface's halide", "what_changes": "the face or the site", "about": "These values are gathered from the members' own records, and the series may have further members that aren't given here. A pair of members is compared in the methods that have both. The methods disagree on it if two put it in opposite orders, each by more than any stated margin, and it's otherwise too close to tell if one is within that margin. Signs are counted likewise. A percentage is null where the mean size is within the margin. Agreement between methods doesn't show that they're right.", "quantities": [{"quantity": "the energy to take up the last ligand from its acid, in eV", "methods_and_checks": ["A model of a step in thermal atomic layer etching. Materials and reagents are varied systematically, so this pair needn't be a known or workable etch. Each value is the energy of its equation's right side less the left, so a large positive one is a very unfavourable step. What isn't in square brackets is a gas. Each gas is the one written molecule, though some would condense or form dimers, as those of Al and Ga do strongly. Plane-wave PAW DFT, with no zero-point terms. Learned potentials proposed the structures, r²SCAN+rVV10 converged them, and any other method is a single point on those. RPBE has no dispersion term, so can put a state that dispersion binds, as it does a large adsorbed molecule, far too high. This sort missed our check against the temperatures at which chlorosilanes and TiCl₄ begin to etch fluoride powders, which tests only an order. Over 17 cases, the energy of an atom's whole removal from one flat face in r²SCAN+rVV10 put 28 of 38 like pairs (74%) in the measured order, where the mark was 75% and chance gives 50%. Those cases rest on seven slabs, and no other ligand or sort of surface was tested. With two or more ligands on the atom, one search alone can miss a far lower form. "], "members": [{"member": "amorphous ZrF₄", "note": "[Zr with 2 OCH₃] + CH₃OH → [Zr with 3 OCH₃] + HF. By a learned potential, the surface with 3 OCH₃ on its Zr atom and 3 F fewer is metastable by about 0.3 eV. Its own record lists a doubt.", "r²SCAN+rVV10": 0.29, "HSE06-D3(BJ)": 0.3, "rev-vdW-DF2": 0.27, "RPBE": 0.73, "ωB97M-V": 0.29}, {"member": "β-ZrF₄(-111)", "note": "[Zr with 2 OCH₃] + CH₃OH → [Zr with 3 OCH₃] + HF. By a learned potential, the surface with 3 OCH₃ on its Zr atom and 3 F fewer is metastable by about 0.2 eV.", "r²SCAN+rVV10": 0.41, "HSE06-D3(BJ)": 0.39, "rev-vdW-DF2": 0.39, "RPBE": 0.81, "ωB97M-V": 0.37}, {"member": "β-ZrF₄(100)", "note": "[Zr with 2 OCH₃] + CH₃OH → [Zr with 3 OCH₃] + HF. By a learned potential, the surface with 3 OCH₃ on its Zr atom and 3 F fewer is metastable by about 0.3 eV.", "r²SCAN+rVV10": 0.47, "HSE06-D3(BJ)": 0.48, "rev-vdW-DF2": 0.48, "RPBE": 0.95, "ωB97M-V": 0.44}, {"member": "β-ZrF₄(100) with one added ZrF₄ unit", "note": "[Zr with 2 OCH₃] + CH₃OH → [Zr with 3 OCH₃] + HF. It starts from a rebuilt surface, 0.06 eV below the prepared one in r²SCAN+rVV10, in which the Zr atom has 6 F as neighbours. HSE06-D3(BJ), rev-vdW-DF2 and above all RPBE put the prepared surface below the rebuilt one, which shifts their values wherever only one side is rebuilt. With 3 OCH₃, the Zr atom has moved 2.9 Å from its place in the rebuilt surface.", "r²SCAN+rVV10": 0.09, "HSE06-D3(BJ)": 0.01, "rev-vdW-DF2": -0.02, "RPBE": 0.11, "ωB97M-V": 0.09}], "agreement": {"margin": 0.03, "all methods but RPBE": {"on_each_member's_sign": {"agree": 3, "disagree": 0, "too_close_to_tell": 1}, "on_each_pair's_order": {"agree": 6, "disagree": 0}}, "all methods": {"on_each_member's_sign": {"agree": 3, "disagree": 0, "too_close_to_tell": 1}, "on_each_pair's_order": {"agree": 6, "disagree": 0}}, "HSE06-D3(BJ) against r²SCAN+rVV10": {"on_each_member's_sign": {"agree": 3, "disagree": 0, "too_close_to_tell": 1}, "on_each_pair's_order": {"agree": 6, "disagree": 0}, "mean_difference": -0.02, "mean_absolute_difference_as_percent_of_the_mean_size": 9.5, "mean_absolute_difference_in_changes_between_members_as_percent_of_their_mean_size": 23.8}, "rev-vdW-DF2 against r²SCAN+rVV10": {"on_each_member's_sign": {"agree": 3, "disagree": 0, "too_close_to_tell": 1}, "on_each_pair's_order": {"agree": 6, "disagree": 0}, "mean_difference": -0.035, "mean_absolute_difference_as_percent_of_the_mean_size": 12.7, "mean_absolute_difference_in_changes_between_members_as_percent_of_their_mean_size": 28.6}, "ωB97M-V against r²SCAN+rVV10": {"on_each_member's_sign": {"agree": 4, "disagree": 0}, "on_each_pair's_order": {"agree": 6, "disagree": 0}, "mean_difference": -0.0175, "mean_absolute_difference_as_percent_of_the_mean_size": 5.6, "mean_absolute_difference_in_changes_between_members_as_percent_of_their_mean_size": 11.9}, "RPBE against r²SCAN+rVV10": {"on_each_member's_sign": {"agree": 4, "disagree": 0}, "on_each_pair's_order": {"agree": 6, "disagree": 0}, "mean_difference": 0.335, "mean_absolute_difference_as_percent_of_the_mean_size": 106.3, "mean_absolute_difference_in_changes_between_members_as_percent_of_their_mean_size": 112.7}}}, {"quantity": "the energy for the atom to leave with its ligands, in eV", "methods_and_checks": ["A model of a step in thermal atomic layer etching. Materials and reagents are varied systematically, so this pair needn't be a known or workable etch. Each value is the energy of its equation's right side less the left, so a large positive one is a very unfavourable step. What isn't in square brackets is a gas. Each gas is the one written molecule, though some would condense or form dimers, as those of Al and Ga do strongly. Plane-wave PAW DFT, with no zero-point terms. Learned potentials proposed the structures, r²SCAN+rVV10 converged them, and any other method is a single point on those. RPBE has no dispersion term, so can put a state that dispersion binds, as it does a large adsorbed molecule, far too high. This sort missed our check against the temperatures at which chlorosilanes and TiCl₄ begin to etch fluoride powders, which tests only an order. Over 17 cases, the energy of an atom's whole removal from one flat face in r²SCAN+rVV10 put 28 of 38 like pairs (74%) in the measured order, where the mark was 75% and chance gives 50%. Those cases rest on seven slabs, and no other ligand or sort of surface was tested. With two or more ligands on the atom, one search alone can miss a far lower form. "], "members": [{"member": "amorphous ZrF₄", "note": "[Zr with 3 OCH₃] → [vacancy] + ZrF(OCH₃)₃. By a learned potential, the surface with 3 OCH₃ on its Zr atom and 3 F fewer is metastable by about 0.3 eV. Its own record lists a doubt.", "r²SCAN+rVV10": 3.79, "HSE06-D3(BJ)": 3.54, "rev-vdW-DF2": 3.2, "ωB97M-V": 3.73}, {"member": "β-ZrF₄(-111)", "note": "[Zr with 3 OCH₃] → [vacancy] + ZrF(OCH₃)₃. By a learned potential, the surface with 3 OCH₃ on its Zr atom and 3 F fewer is metastable by about 0.2 eV.", "r²SCAN+rVV10": 3.31, "HSE06-D3(BJ)": 2.88, "rev-vdW-DF2": 2.53, "RPBE": 0.26, "ωB97M-V": 3.29}, {"member": "β-ZrF₄(100)", "note": "[Zr with 3 OCH₃] → [vacancy] + ZrF(OCH₃)₃. By a learned potential, the surface with 3 OCH₃ on its Zr atom and 3 F fewer is metastable by about 0.3 eV.", "r²SCAN+rVV10": 4.1, "HSE06-D3(BJ)": 3.66, "rev-vdW-DF2": 3.17, "RPBE": 0.49, "ωB97M-V": 4.12}, {"member": "β-ZrF₄(100) with one added ZrF₄ unit", "note": "[Zr with 3 OCH₃] → [vacancy] + ZrF(OCH₃)₃. It starts from a rebuilt surface, 0.06 eV below the prepared one in r²SCAN+rVV10, in which the Zr atom has 6 F as neighbours. HSE06-D3(BJ), rev-vdW-DF2 and above all RPBE put the prepared surface below the rebuilt one, which shifts their values wherever only one side is rebuilt. With 3 OCH₃, the Zr atom has moved 2.9 Å from its place in the rebuilt surface.", "r²SCAN+rVV10": 3.14, "HSE06-D3(BJ)": 2.74, "rev-vdW-DF2": 2.49, "RPBE": 0.43, "ωB97M-V": 3.1}]}, {"quantity": "the energy of the whole removal from this site, in eV", "methods_and_checks": ["A model of a step in thermal atomic layer etching. Materials and reagents are varied systematically, so this pair needn't be a known or workable etch. Each value is the energy of its equation's right side less the left, so a large positive one is a very unfavourable step. What isn't in square brackets is a gas. Each gas is the one written molecule, though some would condense or form dimers, as those of Al and Ga do strongly. Plane-wave PAW DFT, with no zero-point terms. Learned potentials proposed the structures, r²SCAN+rVV10 converged them, and any other method is a single point on those. RPBE has no dispersion term, so can put a state that dispersion binds, as it does a large adsorbed molecule, far too high. This sort missed our check against the temperatures at which chlorosilanes and TiCl₄ begin to etch fluoride powders, which tests only an order. Over 17 cases, the energy of an atom's whole removal from one flat face in r²SCAN+rVV10 put 28 of 38 like pairs (74%) in the measured order, where the mark was 75% and chance gives 50%. Those cases rest on seven slabs, and no other ligand or sort of surface was tested. With two or more ligands on the atom, one search alone can miss a far lower form. "], "members": [{"member": "amorphous ZrF₄", "note": "[surface] + 3 CH₃OH → [vacancy] + ZrF(OCH₃)₃ + 3 HF. Its own record lists a doubt.", "r²SCAN+rVV10": 4.33, "HSE06-D3(BJ)": 3.94, "rev-vdW-DF2": 3.65, "ωB97M-V": 4.26}, {"member": "β-ZrF₄(-111)", "note": "[surface] + 3 CH₃OH → [vacancy] + ZrF(OCH₃)₃ + 3 HF.", "r²SCAN+rVV10": 4.1, "HSE06-D3(BJ)": 3.62, "rev-vdW-DF2": 3.29, "RPBE": 2.02, "ωB97M-V": 4.03}, {"member": "β-ZrF₄(100)", "note": "[surface] + 3 CH₃OH → [vacancy] + ZrF(OCH₃)₃ + 3 HF.", "r²SCAN+rVV10": 4.81, "HSE06-D3(BJ)": 4.3, "rev-vdW-DF2": 3.83, "RPBE": 2.14, "ωB97M-V": 4.78}, {"member": "β-ZrF₄(100) with one added ZrF₄ unit", "note": "[surface] + 3 CH₃OH → [vacancy] + ZrF(OCH₃)₃ + 3 HF. It starts from a rebuilt surface, 0.06 eV below the prepared one in r²SCAN+rVV10, in which the Zr atom has 6 F as neighbours. HSE06-D3(BJ), rev-vdW-DF2 and above all RPBE put the prepared surface below the rebuilt one, which shifts their values wherever only one side is rebuilt.", "r²SCAN+rVV10": 3.46, "HSE06-D3(BJ)": 2.74, "rev-vdW-DF2": 2.47, "ωB97M-V": 3.4}]}, {"quantity": "the energy to take up the last ligand from another reagent, in eV", "methods_and_checks": ["A model of a step in thermal atomic layer etching. Materials and reagents are varied systematically, so this pair needn't be a known or workable etch. Each value is the energy of its equation's right side less the left, so a large positive one is a very unfavourable step. What isn't in square brackets is a gas. Each gas is the one written molecule, though some would condense or form dimers, as those of Al and Ga do strongly. Plane-wave PAW DFT, with no zero-point terms. Learned potentials proposed the structures, r²SCAN+rVV10 converged them, and any other method is a single point on those. RPBE has no dispersion term, so can put a state that dispersion binds, as it does a large adsorbed molecule, far too high. This sort missed our check against the temperatures at which chlorosilanes and TiCl₄ begin to etch fluoride powders, which tests only an order. Over 17 cases, the energy of an atom's whole removal from one flat face in r²SCAN+rVV10 put 28 of 38 like pairs (74%) in the measured order, where the mark was 75% and chance gives 50%. Those cases rest on seven slabs, and no other ligand or sort of surface was tested. With two or more ligands on the atom, one search alone can miss a far lower form. "], "members": [{"member": "amorphous ZrF₄", "note": "[Zr with 2 OCH₃] + Si(CH₃)₃(OCH₃) → [Zr with 3 OCH₃] + SiF(CH₃)₃. By a learned potential, the surface with 3 OCH₃ on its Zr atom and 3 F fewer is metastable by about 0.3 eV. Its own record lists a doubt.", "r²SCAN+rVV10": -0.25, "HSE06-D3(BJ)": -0.21, "rev-vdW-DF2": -0.23, "RPBE": 0.11, "ωB97M-V": -0.22}, {"member": "β-ZrF₄(-111)", "note": "[Zr with 2 OCH₃] + Si(CH₃)₃(OCH₃) → [Zr with 3 OCH₃] + SiF(CH₃)₃. By a learned potential, the surface with 3 OCH₃ on its Zr atom and 3 F fewer is metastable by about 0.2 eV.", "r²SCAN+rVV10": -0.14, "HSE06-D3(BJ)": -0.12, "rev-vdW-DF2": -0.11, "RPBE": 0.19, "ωB97M-V": -0.15}, {"member": "β-ZrF₄(100)", "note": "[Zr with 2 OCH₃] + Si(CH₃)₃(OCH₃) → [Zr with 3 OCH₃] + SiF(CH₃)₃. By a learned potential, the surface with 3 OCH₃ on its Zr atom and 3 F fewer is metastable by about 0.3 eV.", "r²SCAN+rVV10": -0.08, "HSE06-D3(BJ)": -0.03, "rev-vdW-DF2": -0.03, "RPBE": 0.33, "ωB97M-V": -0.07}, {"member": "β-ZrF₄(100) with one added ZrF₄ unit", "note": "[Zr with 2 OCH₃] + Si(CH₃)₃(OCH₃) → [Zr with 3 OCH₃] + SiF(CH₃)₃. It starts from a rebuilt surface, 0.06 eV below the prepared one in r²SCAN+rVV10, in which the Zr atom has 6 F as neighbours. HSE06-D3(BJ), rev-vdW-DF2 and above all RPBE put the prepared surface below the rebuilt one, which shifts their values wherever only one side is rebuilt. With 3 OCH₃, the Zr atom has moved 2.9 Å from its place in the rebuilt surface.", "r²SCAN+rVV10": -0.45, "HSE06-D3(BJ)": -0.5, "rev-vdW-DF2": -0.53, "RPBE": -0.5, "ωB97M-V": -0.42}], "agreement": {"margin": 0.03, "all methods but RPBE": {"on_each_member's_sign": {"agree": 3, "disagree": 0, "too_close_to_tell": 1}, "on_each_pair's_order": {"agree": 6, "disagree": 0}}, "all methods": {"on_each_member's_sign": {"agree": 1, "disagree": 3}, "on_each_pair's_order": {"agree": 6, "disagree": 0}}, "HSE06-D3(BJ) against r²SCAN+rVV10": {"on_each_member's_sign": {"agree": 3, "disagree": 0, "too_close_to_tell": 1}, "on_each_pair's_order": {"agree": 6, "disagree": 0}, "mean_difference": 0.015, "mean_absolute_difference_as_percent_of_the_mean_size": 17.4, "mean_absolute_difference_in_changes_between_members_as_percent_of_their_mean_size": 26.2}, "rev-vdW-DF2 against r²SCAN+rVV10": {"on_each_member's_sign": {"agree": 3, "disagree": 0, "too_close_to_tell": 1}, "on_each_pair's_order": {"agree": 6, "disagree": 0}, "mean_difference": 0.005, "mean_absolute_difference_as_percent_of_the_mean_size": 19.6, "mean_absolute_difference_in_changes_between_members_as_percent_of_their_mean_size": 32.8}, "ωB97M-V against r²SCAN+rVV10": {"on_each_member's_sign": {"agree": 4, "disagree": 0}, "on_each_pair's_order": {"agree": 6, "disagree": 0}, "mean_difference": 0.015, "mean_absolute_difference_as_percent_of_the_mean_size": 8.7, "mean_absolute_difference_in_changes_between_members_as_percent_of_their_mean_size": 11.5}, "RPBE against r²SCAN+rVV10": {"on_each_member's_sign": {"agree": 1, "disagree": 3}, "on_each_pair's_order": {"agree": 6, "disagree": 0}, "mean_difference": 0.263, "mean_absolute_difference_as_percent_of_the_mean_size": 125.0, "mean_absolute_difference_in_changes_between_members_as_percent_of_their_mean_size": 115.6}}}, {"quantity": "the energy of the whole removal from this site by that reagent, in eV", "methods_and_checks": ["A model of a step in thermal atomic layer etching. Materials and reagents are varied systematically, so this pair needn't be a known or workable etch. Each value is the energy of its equation's right side less the left, so a large positive one is a very unfavourable step. What isn't in square brackets is a gas. Each gas is the one written molecule, though some would condense or form dimers, as those of Al and Ga do strongly. Plane-wave PAW DFT, with no zero-point terms. Learned potentials proposed the structures, r²SCAN+rVV10 converged them, and any other method is a single point on those. RPBE has no dispersion term, so can put a state that dispersion binds, as it does a large adsorbed molecule, far too high. This sort missed our check against the temperatures at which chlorosilanes and TiCl₄ begin to etch fluoride powders, which tests only an order. Over 17 cases, the energy of an atom's whole removal from one flat face in r²SCAN+rVV10 put 28 of 38 like pairs (74%) in the measured order, where the mark was 75% and chance gives 50%. Those cases rest on seven slabs, and no other ligand or sort of surface was tested. With two or more ligands on the atom, one search alone can miss a far lower form. "], "members": [{"member": "amorphous ZrF₄", "note": "[surface] + 3 Si(CH₃)₃(OCH₃) → [vacancy] + ZrF(OCH₃)₃ + 3 SiF(CH₃)₃. Its own record lists a doubt.", "r²SCAN+rVV10": 2.69, "HSE06-D3(BJ)": 2.41, "rev-vdW-DF2": 2.14, "ωB97M-V": 2.71}, {"member": "β-ZrF₄(-111)", "note": "[surface] + 3 Si(CH₃)₃(OCH₃) → [vacancy] + ZrF(OCH₃)₃ + 3 SiF(CH₃)₃.", "r²SCAN+rVV10": 2.46, "HSE06-D3(BJ)": 2.1, "rev-vdW-DF2": 1.78, "RPBE": 0.17, "ωB97M-V": 2.48}, {"member": "β-ZrF₄(100)", "note": "[surface] + 3 Si(CH₃)₃(OCH₃) → [vacancy] + ZrF(OCH₃)₃ + 3 SiF(CH₃)₃.", "r²SCAN+rVV10": 3.17, "HSE06-D3(BJ)": 2.78, "rev-vdW-DF2": 2.32, "RPBE": 0.3, "ωB97M-V": 3.23}, {"member": "β-ZrF₄(100) with one added ZrF₄ unit", "note": "[surface] + 3 Si(CH₃)₃(OCH₃) → [vacancy] + ZrF(OCH₃)₃ + 3 SiF(CH₃)₃. It starts from a rebuilt surface, 0.06 eV below the prepared one in r²SCAN+rVV10, in which the Zr atom has 6 F as neighbours. HSE06-D3(BJ), rev-vdW-DF2 and above all RPBE put the prepared surface below the rebuilt one, which shifts their values wherever only one side is rebuilt.", "r²SCAN+rVV10": 1.82, "ωB97M-V": 1.85}]}]}